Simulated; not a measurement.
{"formula": "Fe14ZnGa", "space_group": "Cmmm", "property": "plasma frequency and Fermi velocity", "method": {"name": "r²SCAN", "program": "The DFT code and BoltzTraP2 26.3.1", "known_error": "In our tests on 28 metals, its plasma frequencies missed the measured ones by 13% in the median and were mostly too high, most of all in the magnets Fe and FeSn, at 1.7 and 2.6 times the measured."}, "notes": ["BoltzTraP2 interpolated the bands from 3543 irreducible k-points. The sums over the Fermi surface are at 300 K, without spin–orbit coupling. The plasma frequency is Drude's, unscreened. All electrons are taken to have one mean free path λ, which isn't calculated. Correlations that make electrons heavier are left out.", "These are the figures of the magnetic order that is given, and can change much with that order.", "The remaining notes are on the crystal's structure and ground state.", "r²SCAN puts the magnetic metals Cr, Fe and Co too low in energy beside many of their compounds, so one that has been made can seem unstable, most of all where that element is among its competing phases.", "r²SCAN can give a metal moments that are too large, or that the real one lacks, and can choose the wrong order."], "values": {"plasma_frequency_eV": 5.09, "rms_fermi_velocity_1e5_m_per_s": 4.94, "resistivity_times_mean_free_path_1e-16_ohm_m2": 11.5, "lowest_plasma_frequency_eV": 4.85, "highest_plasma_frequency_eV": 5.54, "resistivity_times_mean_free_path_along_best_axis_1e-16_ohm_m2": 8.72, "resistivity_times_mean_free_path_along_worst_axis_1e-16_ohm_m2": 13.7, "spin_polarisation_of_current_percent": 67}, "structure": {"cell": {"a": 5.883, "b": 8.06, "c": 8.05}, "sites": [["Fe", "2a", 0, 0, 0], ["Fe", "2b", 0.5, 0, 0], ["Fe", "4e", 0.25, 0.25, 0], ["Fe", "4f", 0.25, 0.25, 0.5], ["Fe", "8n", 0, 0.249, 0.2527], ["Fe", "8o", 0.2516, 0, 0.2446], ["Zn", "2c", 0.5, 0, 0.5], ["Ga", "2d", 0, 0, 0.5]], "relaxed_in": "r²SCAN", "starting_structure": "a calculated one from the Alexandria database"}, "ground_state": {"method": "r²SCAN", "program": "dft", "energy_above_hull_meV_per_atom": 15, "magnetic_order": "ferromagnetic"}, "notes_on_the_results": {"notes": ["The plasma frequency is 5.54 eV along a, 4.86 along c and 4.85 along b, with a root mean square of 5.09.", "The resistivity times λ is 8.72 × 10⁻¹⁶ Ω m² along a, 13.7 along c and 13.7 along b, with a harmonic mean of 11.5.", "The mean plasma frequency is 4.65 eV for the majority spin and 2.07 eV for the minority spin, which add in squares. In these sums the two spins have 0.16 and 0.33 states per eV and atom, with root-mean-square velocities of 7.94 and 2.45 × 10⁵ m/s. With one relaxation time, the current's spin polarisation is 67%, in favour of the majority spin."]}, "run_times": {"this_property": ["r²SCAN single point with band energies, 31 runs (16 atoms, 1,152 k-points, spin-polarised): from 38 s (bands at 78 k-points) to 3.3 min (bands at 253 k-points) on 16 vCPUs, summing to 44 min.", "BoltzTraP2, band interpolation and Boltzmann transport, 4 runs (16 atoms): from 18 s (22 bands, 193 irreducible k-points) to 27 s (23 bands, 1,281 irreducible k-points) on 4 vCPUs (Intel Xeon), summing to 90 s.", "BoltzTraP2, band interpolation and Boltzmann transport (16 atoms, 24 bands, 3,543 irreducible k-points): 93 s on 32 vCPUs (AMD EPYC).", "Together these used 13 vCPU-hours."]}}